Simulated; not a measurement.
{"formula": "Li8SnO6", "space_group": "R-3", "property": "elastic stiffness", "method": {"name": "r²SCAN, from the stresses under strains of about 1% with the atoms relaxed, at 0 K", "program": "dft", "known_error": "In our tests of r²SCAN on semiconductors and insulators without moments, the bulk modulus was typically 6% from the measured one (167 crystals), and the shear modulus 4%, mostly too high (57)."}, "notes": ["The constants are the independent ones, in Voigt's notation, with x along a and y in the plane of a and b.", "The first three moduli are a polycrystal's, as Hill's means of Reuss's and Voigt's bounds, and they give the sound speeds and the Debye temperature. The hydrostatic bulk modulus is a single crystal's, in the limit of zero pressure. The minimum conductivity is Cahill's estimate of what vibrations alone would carry in the same solid fully disordered, at high temperature, and isn't the crystal's.", "An elastically stable crystal can still have unstable vibrations.", "The values leave out spin–orbit coupling.", "The remaining notes are on the crystal's structure and ground state.", "The gap in r²SCAN is typically 20 to 30% too narrow, by our tests."], "structure": {"cell": {"a": 5.44, "c": 15.24}, "sites": [["Li", "6c", 0, 0, 0.3449], ["Li", "18f", -0.0195, 0.3552, 0.1205], ["Sn", "3a", 0, 0, 0], ["O", "18f", -0.0125, 0.3039, 0.9188]], "relaxed_in": "r²SCAN", "starting_structure": "a measured one from the Crystallography Open Database"}, "values": {"bulk_modulus_GPa": 103, "shear_modulus_GPa": 68.7, "young_modulus_GPa": 169, "poisson_ratio": 0.23, "elastically_stable": true, "elastic_constants_GPa": {"C11": 192, "C12": 60.4, "C13": 56.5, "C33": 197, "C44": 80.0, "C14": 2.8, "C15": 24.8}, "density_g_per_cm3": 3.45, "hydrostatic_bulk_modulus_GPa": 103, "bulk_modulus_bounds_GPa": [103, 103], "shear_modulus_bounds_GPa": [65.0, 72.5], "universal_anisotropy_index": 0.58, "bulk_over_shear_modulus": 1.5, "young_moduli_along_x_y_z_GPa": [152, 152, 172], "linear_compressibilities_along_x_y_z_per_TPa": [3.24, 3.24, 3.22], "longitudinal_sound_speed_km_per_s": 7.52, "transverse_sound_speed_km_per_s": 4.47, "mean_sound_speed_km_per_s": 4.94, "debye_temperature_K": 716, "minimum_lattice_thermal_conductivity_W_per_m_K": 2.2}, "ground_state": {"method": "r²SCAN", "program": "dft", "energy_above_hull_meV_per_atom": 0, "magnetic_order": "none"}, "run_times": {"this_property": ["r²SCAN relaxation in a fixed cell for the elastic constants, 5 runs (15 atoms, 162 k-points): from 7 s (3 steps) to 14 s (4 steps) on 16 vCPUs (AMD EPYC), summing to 52 s."]}}